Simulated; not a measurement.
{"formula": "C20H20N2O6", "space_group": "P-1", "property": "band gap", "method": {"name": "HSE06, without phonons or spin–orbit coupling, but for the values that name the coupling", "program": "dft", "known_error": ""}, "notes": ["Coordinates of k are in the reciprocal axes of the conventional cell."], "values": {"band_gap_eV": 2.87, "gap_type": "indirect", "valence_top_at": "zone-boundary point k = (0, 0.5, 0)", "conduction_bottom_at": "zone-boundary point k = (0.5, −0.5, 0)", "least_direct_gap_eV": 3.37, "least_direct_gap_at": "zone-boundary point k = (0, 0.5, 0)", "band_gap_with_spin_orbit_eV": 2.87}, "structure": {"cell": {"a": 3.669, "b": 10.542, "c": 10.846, "alpha": 99.23, "beta": 92.89, "gamma": 92.78}, "sites": [["C", "2i", -0.0058, 0.259, 0.1348], ["C", "2i", 0.0019, 0.1275, 0.0642], ["C", "2i", 0.0362, 0.501, 0.7221], ["C", "2i", 0.1012, 0.9766, 0.8779], ["C", "2i", 0.105, 0.1028, 0.9398], ["C", "2i", 0.1002, 0.3953, 0.3254], ["C", "2i", 0.1441, 0.6406, 0.9193], ["C", "2i", 0.1619, 0.5204, 0.847], ["C", "2i", 0.35, 0.1799, 0.7646], ["C", "2i", 0.4078, 0.8367, 0.5248], ["H", "2i", -0.038, 0.5914, 0.338], ["H", "2i", 0.1297, 0.1419, 0.6946], ["H", "2i", 0.1901, 0.9565, 0.7836], ["H", "2i", 0.2083, 0.4038, 0.4215], ["H", "2i", 0.2714, 0.4423, 0.8886], ["H", "2i", 0.2429, 0.659, 0.0162], ["H", "2i", 0.2801, 0.9109, 0.4788], ["H", "2i", 0.2766, 0.1839, 0.3241], ["H", "2i", 0.4614, 0.2713, 0.7443], ["H", "2i", 0.4369, 0.8891, 0.239], ["O", "2i", 0.2156, 0.2056, 0.8865], ["O", "2i", 0.363, 0.7226, 0.4827], ["O", "2i", 0.3937, 0.1121, 0.3742], ["N", "2i", 0.1123, 0.2787, 0.2565]], "relaxed_in": "r²SCAN+rVV10", "starting_structure": "a measured one from the Crystallography Open Database"}, "ground_state": {"method": "r²SCAN+rVV10", "program": "dft", "energy_above_hull_meV_per_atom": 215, "band_gap_eV": 2.15, "magnetic_order": "none"}, "notes_on_the_results": {"notes": ["Spin–orbit coupling doesn't change the gap in r²SCAN on this structure, and so is taken not to change HSE06's.", "The remaining notes are on the crystal's structure and ground state.", "Its volume ends 6% smaller than in the measured structure from which it began. The calculation leaves out thermal and zero-point expansion."]}, "run_times": {"this_property": ["HSE06 single point with band energies (48 atoms, 24 k-points, bands at 5 k-points): 39 s on 16 vCPUs (Intel Xeon).", "r²SCAN single point, 2 runs (48 atoms): 7 s (24 k-points) and 12 s (108 k-points) on 16 vCPUs (AMD EPYC).", "r²SCAN single point with band energies, 3 runs (48 atoms, 24 k-points): from 10 s (bands at 59 k-points) to 38 s (bands at 123 k-points) on 16 vCPUs, summing to 58 s.", "r²SCAN+SOC single point with band energies (48 atoms, 24 k-points, with a search for the band edges over many further k-points): 18 s on 16 vCPUs (AMD EPYC).", "Together these used 36 vCPU-minutes.", "Of these, the runs added for a study of the band edges with spin–orbit coupling (methods run: r²SCAN, r²SCAN+SOC) used 25 vCPU-minutes.", "A calculation may also rest on runs that weren't added for it."]}}